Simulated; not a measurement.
{"formula": "YScCo2Al", "space_group": "Imm2", "property": "Bader charges", "method": {"name": "r²SCAN, with Bader's analysis of the density", "program": "our DFT code", "known_error": "In our tests on over 100 crystals, our DFT code's and VASP's mean charges of an element differed by 0.01 e in the median, and by about 0.3 e at most, in perchlorates, where our DFT code's match a calculation with all the electrons."}, "notes": ["A Bader charge is not an oxidation state: in a salt it's usually smaller, and in an alloy it also counts how the atoms share the space.", "Our own script averages the atoms' charges, and gives any maximum of the density on a bond between two like atoms of a non-metal or metalloid to those atoms.", "Electrons between the atoms, as in an electride, count as an atom's unless the density has a maximum there.", "The remaining notes are on the crystal's structure and ground state.", "r²SCAN puts the magnetic metals Cr, Fe and Co too low in energy beside many of their compounds, so one that has been made can seem unstable, most of all where that element is among its competing phases.", "r²SCAN can give a metal moments that are too large, or that the real one lacks, and can choose the wrong order."], "structure": {"cell": {"a": 4.065, "b": 5.242, "c": 8.161}, "sites": [["Y", "2a", 0, 0, 0], ["Sc", "2a", 0, 0, 0.4122], ["Co", "4d", 0, 0.2845, 0.7091], ["Al", "2b", 0, 0.5, 0.2048]], "relaxed_in": "r²SCAN", "starting_structure": "a calculated one from the Open Quantum Materials Database"}, "values": {"mean_charges_e": {"Y": 1.49, "Sc": 1.47, "Co": -1.71, "Al": 0.47}, "mean_basin_volumes_Å3": {"Y": 15.4, "Sc": 12.1, "Co": 22.1, "Al": 15.2}}, "ground_state": {"method": "r²SCAN", "program": "our DFT code", "energy_above_hull_meV_per_atom": 60, "magnetic_order": "antiferromagnetic"}, "run_times": {"this_property": ["Our DFT code, r²SCAN single point with Bader charges (10 atoms, 576 k-points, spin-polarised): 71 s on 16 vCPUs (AMD EPYC)."]}}